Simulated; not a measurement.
{"formula": "MnNbF6", "space_group": "P-1", "property": "infrared spectrum", "method": {"name": "r²SCAN+U (U = 1.7 eV on Mn), from the harmonic vibrations at Γ and the Born charges, with those charges from Berry phases, and with the electronic permittivity in HSE06", "program": "dft", "known_error": "In our tests of r²SCAN on 200 measured infrared and Raman lines of 41 crystals, half of the frequencies were within 1.6% and nine in ten within 7%, soft ones worst, but no intensity was compared with a measurement; none of those tests was on a magnet."}, "notes": ["In our tests HSE06's electronic permittivity was 5% below the measured one in MnO, and 7 to 25% below PBEsol+U's in four oxides.", "By symmetry, the optical modes are 9Ag, seen in Raman spectra alone; and 12Au, seen in infrared spectra alone.", "Only a few kinds of bond are examined in naming a mode's motion, so it may also stretch others.", "The lines are at their harmonic, transverse frequencies. Stability away from Γ wasn't calculated. Intensities are areas, averaged over directions and for a mole of the formula as it's written. A relative one has the largest as 100, and is null where symmetry forbids the line. Only the main shares of the kinetic energy are given.", "The remaining notes are on the crystal's structure and ground state.", "r²SCAN+U can choose the wrong magnetic order, or give one to a crystal that really has none."], "caution": "Some of these results are doubtful; see the notes after them.", "structure": {"cell": {"a": 5.231, "b": 5.313, "c": 5.599, "alpha": 64.14, "beta": 64.56, "gamma": 62.1}, "sites": [["Mn", "1a", 0, 0, 0], ["Nb", "1h", 0.5, 0.5, 0.5], ["F", "2i", 0.1546, 0.3672, 0.7414], ["F", "2i", 0.2592, 0.8629, 0.2631], ["F", "2i", 0.3635, 0.7398, 0.7521]], "relaxed_in": "r²SCAN+U (U = 1.7 eV on Mn)", "starting_structure": "a measured one from the Crystallography Open Database"}, "values": {"infrared_active_lines": 12, "strongest_line_cm-1": 521, "its_intensity_km_per_mol": 807, "total_intensity_km_per_mol": 2976, "highest_polar_longitudinal_frequency_cm-1": 664, "lines": [{"frequency_cm-1": 87, "symmetry": "Ag", "relative_intensity": null, "raman_active": true, "kinetic_energy": "F 100%"}, {"frequency_cm-1": 96, "symmetry": "Ag", "relative_intensity": null, "raman_active": true, "kinetic_energy": "F 100%"}, {"frequency_cm-1": 108, "symmetry": "Au", "relative_intensity": 12, "raman_active": false, "kinetic_energy": "F 86%"}, {"frequency_cm-1": 118, "symmetry": "Au", "relative_intensity": 8, "raman_active": false, "kinetic_energy": "F 86%"}, {"frequency_cm-1": 152, "symmetry": "Au", "relative_intensity": 4, "raman_active": false, "kinetic_energy": "F 75%, Mn 21%"}, {"frequency_cm-1": 171, "symmetry": "Ag", "relative_intensity": null, "raman_active": true, "kinetic_energy": "F 100%"}, {"frequency_cm-1": 174, "symmetry": "Au", "relative_intensity": 9, "raman_active": false, "kinetic_energy": "F 48%, Mn 33%, Nb 19%"}, {"frequency_cm-1": 184, "symmetry": "Au", "relative_intensity": 17, "raman_active": false, "kinetic_energy": "Mn 45%, F 43%"}, {"frequency_cm-1": 190, "symmetry": "Ag", "relative_intensity": null, "raman_active": true, "kinetic_energy": "F 100%"}, {"frequency_cm-1": 202, "symmetry": "Au", "relative_intensity": 12, "raman_active": false, "kinetic_energy": "F 77%"}, {"frequency_cm-1": 219, "symmetry": "Ag", "relative_intensity": null, "raman_active": true, "kinetic_energy": "F 100%"}, {"frequency_cm-1": 233, "symmetry": "Ag", "relative_intensity": null, "raman_active": true, "kinetic_energy": "F 100%"}, {"frequency_cm-1": 276, "symmetry": "Au", "relative_intensity": 12, "raman_active": false, "kinetic_energy": "F 43%, Mn 34%, Nb 23%", "motion": "stretches Mn–F"}, {"frequency_cm-1": 292, "symmetry": "Au", "relative_intensity": 10, "raman_active": false, "kinetic_energy": "Mn 44%, F 33%, Nb 24%", "motion": "stretches Mn–F"}, {"frequency_cm-1": 320, "symmetry": "Au", "relative_intensity": 8, "raman_active": false, "kinetic_energy": "F 49%, Mn 30%, Nb 21%", "motion": "stretches Mn–F"}, {"frequency_cm-1": 349, "symmetry": "Ag", "relative_intensity": null, "raman_active": true, "kinetic_energy": "F 100%", "motion": "stretches Nb–F and Mn–F"}, {"frequency_cm-1": 381, "symmetry": "Ag", "relative_intensity": null, "raman_active": true, "kinetic_energy": "F 100%", "motion": "stretches Nb–F"}, {"frequency_cm-1": 484, "symmetry": "Au", "relative_intensity": 86, "raman_active": false, "kinetic_energy": "F 80%, Nb 20%", "motion": "stretches Nb–F"}, {"frequency_cm-1": 502, "symmetry": "Au", "relative_intensity": 91, "raman_active": false, "kinetic_energy": "F 77%, Nb 23%", "motion": "stretches Nb–F"}, {"frequency_cm-1": 521, "symmetry": "Au", "relative_intensity": 100, "raman_active": false, "kinetic_energy": "F 73%, Nb 26%", "motion": "stretches Nb–F"}, {"frequency_cm-1": 626, "symmetry": "Ag", "relative_intensity": null, "raman_active": true, "kinetic_energy": "F 100%", "motion": "stretches Nb–F and Mn–F"}]}, "ground_state": {"method": "r²SCAN+U", "program": "dft", "energy_above_hull_meV_per_atom": 0, "magnetic_order": "antiferromagnetic", "kind_of_order_is_decided_in_this_method": false}, "notes_on_the_results": {"notes": ["The second strongest line, at 502 cm⁻¹, is 91% as strong as the strongest, so a small error could make them change places.", "The Born charges, as means over directions and each element's atoms, are 2.61 for Mn, 4.58 for Nb and −1.20 for F. A line's dipole needn't follow from the mean Born charges, since their principal values run from −2.39 to −0.56 for F.", "The remaining notes are on the crystal's structure and ground state.", "The crystal's relaxation began in space group R-3 with 8 atoms in the primitive cell, and didn't keep that symmetry.", "The magnetic order is undecided, since the lowest states are too close to rank with confidence.", "The gap depends on the order: in r²SCAN+U and on the same k-points, another state, with a net moment of 4.0 μB per formula unit, has a gap that is 0.12 eV narrower.", "The crystal has moments on Nb, which has no U, and in our tests on such compounds the gap in r²SCAN+U was typically a third of HSE06's."]}, "run_times": {"this_property": ["r²SCAN+U finite-difference Γ-point phonons with their ground state (16 atoms, 96 k-points, spin-polarised): 35 min on 16 vCPUs (AMD EPYC).", "r²SCAN+U single point with Berry-phase polarisation, 25 runs (16 atoms, 245 k-points, spin-polarised): 2.5 to 6.1 min each on 16 vCPUs (AMD EPYC), summing to 1.7 h.", "HSE06 single point (16 atoms, 36 k-points, spin-polarised): 37 s on 16 vCPUs (AMD EPYC).", "HSE06 DFPT permittivity and Born charges with their ground state (16 atoms, 36 k-points, spin-polarised): 36 min on 32 vCPUs (AMD EPYC).", "Together these used 56 vCPU-hours."]}}